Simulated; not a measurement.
{"formula": "Hf3Fe4Ge4", "space_group": "Immm", "property": "orbital make-up of the electronic states", "method": {"name": "r²SCAN, with Löwdin's projections of the states", "program": "our DFT code", "known_error": "In our tests on 61 crystals, our DFT code and VASP agreed within 0.05 eV on a centre and 1 point on a share nine times in ten, but another choice of orbitals often changes a share by 10 to 60% of itself, and typically moves a centre by 0.1 eV, or by 0.3 for an early metal's d and 0.7 for a metal's p."}, "notes": ["Our DFT code projects the states on free atoms' orbitals, made orthogonal by Löwdin's method, and our own script averages over energy, so counts and shares are approximate.", "A shell's centre is the mean energy of the middle 80% of its filled states, over all its element's atoms, and its marks are the means around their 10% and 90% points. Its count includes its share of the bonds, so a formally empty shell has one too.", "Energies are from the Fermi level, and states are counted down to −12 eV, or −17 for Hf 5d, Ge 4s and Ge 4p. A shell may have gaps between its marks, so its centre is a mean and needn't be a level. Weight in a distant band can pull a mark far out, and the centre too.", "Densities of states are of both spins, and are converged to about 5%, except beside narrow peaks and in dips. Those at the Fermi level are averaged over about 0.1 eV, so beside a steep edge they take in its tail.", "The rest of the states lies in shells that aren't named, such as most elements' outer s, or in no orbital, as between the atoms. Most metals' empty p shells aren't projected on, so their neighbours' counts and shares take in part of that weight.", "These states are calculated without spin–orbit coupling, which would split Hf 5d.", "The remaining notes are on the crystal's structure and ground state.", "r²SCAN puts the magnetic metals Cr, Fe and Co too low in energy beside many of their compounds, so one that has been made can seem unstable, most of all where that element is among its competing phases.", "r²SCAN can give a metal moments that are too large, or that the real one lacks, and can choose the wrong order."], "values": {"filled_shells": {"Hf 5d": {"electrons_per_atom": 3.2, "centre_eV": -2.74, "lower_mark_eV": -7.6, "upper_mark_eV": -0.6}, "Fe 3d": {"electrons_per_atom": 6.8, "centre_eV": -2.6, "lower_mark_eV": -4.5, "upper_mark_eV": -0.7}, "Ge 4s": {"electrons_per_atom": 1.3, "centre_eV": -9.7, "lower_mark_eV": -11.1, "upper_mark_eV": -5.9}, "Ge 4p": {"electrons_per_atom": 3.2, "centre_eV": -3.75, "lower_mark_eV": -6.2, "upper_mark_eV": -1.3}}, "states_at_the_fermi_level_per_eV_per_atom": 0.41, "mean_states_per_eV_per_atom_in_ranges_from_the_fermi_level": {"−1.5 to 0 eV": 0.69, "−0.3 to 0 eV": 0.46, "0 to 0.3 eV": 0.44, "0 to 1.5 eV": 0.65}, "shares_at_the_fermi_level_percent": {"Fe 3d": 54, "Hf 5d": 31, "Ge 4p": 10, "the rest": 4}, "states_at_the_fermi_level_per_eV_per_atom_of_its_element": {"Hf 5d": 0.48, "Fe 3d": 0.61, "Ge 4s": 0.005, "Ge 4p": 0.12}}, "structure": {"cell": {"a": 3.692, "b": 6.982, "c": 13.149}, "sites": [["Hf", "2a", 0, 0, 0], ["Hf", "4j", 0.5, 0, 0.3773], ["Fe", "8l", 0, 0.2949, 0.3234], ["Ge", "4h", 0, 0.1992, 0.5], ["Ge", "4i", 0, 0, 0.2172]], "relaxed_in": "r²SCAN", "starting_structure": "a calculated one from the Alexandria database"}, "ground_state": {"method": "r²SCAN", "program": "our DFT code", "energy_above_hull_meV_per_atom": 57, "magnetic_order": "antiferromagnetic"}, "notes_on_the_results": {"notes": ["Within 1.5 eV of the Fermi level the density of states, per eV and atom and averaged over about 0.1 eV, is highest (0.91) at +1.10 eV. Within 1.5 eV of the Fermi level it is lowest (0.38) at +0.45 eV."]}, "run_times": {"this_property": ["Our DFT code, r²SCAN single point with density of states (11 atoms, 10×10×10 k-mesh, 19×19×19 k-mesh for the density of states, spin-polarised): 6.2 min on 16 vCPUs (AMD EPYC)."]}}